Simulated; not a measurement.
{"formula": "Ru2Al3", "space_group": "I4/mmm", "property": "lattice thermal conductivity", "of": {"temperature_K": 300}, "method": {"name": "the phonons' Boltzmann equation with three-phonon, four-phonon and isotope scattering but none by electrons, and wave-like tunnelling between branches, on forces from r²SCAN", "program": "The DFT code, phono3py 4.13 and FourPhonon 1.3, with our own scripts for the force constants", "known_error": "In our test on six metals, against the lattice's part in published calculations that have the electrons' scattering, three came within 15% and three were about 2 to 4 times too high, and four carbides and nitrides that we checked for their high values were 4 to 9 times too high."}, "notes": ["The conductivity is a mean over directions, for the perfect lattice as it is at 0 K, whether or not that survives to this temperature.", "The force constants were fitted to the forces in 102 randomly displaced supercells, without the long-range forces of Born charges, which need a gap.", "In r²SCAN the crystal has no gap, or one of under 0.1 eV. Heat that electrons carry, which is most of a good metal's, is left out, and so is their scattering of phonons. In our test, InAs, InSb and black phosphorus, whose calculated gaps are under 0.1 eV, came within 13% of their measured conductivities. Cu, TiC and θ-TaN came within 15% of the lattice's part in published calculations that have that scattering, but W was 4 times as high. Al was about 2 to 3.5 times as high as published even without it.", "The strongest bonds set the cubic forces' share, which says little of a loosely held atom.", "The carriers' medians are weighted by the heat that each mode carries, and that of the free path needn't be the product of the other two. These medians follow whichever modes still carry the heat, so more scattering can raise them.", "Branches are counted from the lowest at each wavevector.", "The phonons' mesh has 2,166 wavevectors, and a listed mode's share of the heat is that of all its equivalent wavevectors together. The modes nearest Γ also stand for the longer waves that the mesh misses, so their shares, and those of the lowest frequencies, depend on the mesh.", "Tunnelling between branches is in the conductivity, and is left out of the shares of the heat and of the medians. Tunnelling isn't calculated again for any figure in grains, with one isotope or without four-phonon scattering.", "The grains' walls are taken to scatter every phonon.", "The heat capacity and the diffusivity too are the vibrations' alone.", "The supercells' electrons are smeared by 0.2 eV, which weakens any anomaly that comes from the Fermi surface.", "Wavevectors q are in the reciprocal axes of the conventional cell."], "values": {"conductivity_W_per_m_K": 16, "conductivity_by_axis_W_per_m_K": {"a": 20, "b": 20, "c": 9.9}, "isotopically_pure_conductivity_W_per_m_K": 17, "conductivity_in_100_nm_grains_W_per_m_K": 9.5, "lattice_thermal_diffusivity_mm2_per_s": 6.2, "isochoric_heat_capacity_MJ_per_m3_K": 2.66, "heat_carriers": {"median_free_path_nm": 51, "median_speed_km_per_s": 3.8, "median_lifetime_ps": 11, "percent_of_heat_capacity_that_carries_half_the_heat": 1.1}, "frequency_below_which_heat_is_carried_cm-1": {"50%": 93, "90%": 198}, "percent_of_heat_by_frequency_cm-1": {"0 to 50": 24, "50 to 100": 29, "100 to 150": 20, "150 to 200": 17, "200 to 250": 2, "250 to 300": 4, "over 300": 4}, "percent_of_heat_by_branch": {"1": 22, "2": 17, "3": 37, "4": 5, "5": 6, "6": 4, "7 to 15": 8}, "modes_that_carry_the_most_heat": [{"branch": 3, "at": "q = (1/19, 0, 0)", "equivalent_wavevectors": 4, "frequency_cm-1": 40, "speed_km_per_s": 7.0, "lifetime_ps": 250, "percent_of_heat": 12.9}, {"branch": 1, "at": "q = (1/19, 1/19, 0)", "equivalent_wavevectors": 4, "frequency_cm-1": 31, "speed_km_per_s": 3.8, "lifetime_ps": 240, "percent_of_heat": 3.4}, {"branch": 3, "at": "q = (1/19, 0, 1/3)", "equivalent_wavevectors": 8, "frequency_cm-1": 66, "speed_km_per_s": 6.5, "lifetime_ps": 22, "percent_of_heat": 2.3}, {"branch": 3, "at": "q = (2/19, 0, 0)", "equivalent_wavevectors": 4, "frequency_cm-1": 79, "speed_km_per_s": 6.6, "lifetime_ps": 58, "percent_of_heat": 2.2}, {"branch": 3, "at": "q = (0, 0, 1/3)", "equivalent_wavevectors": 2, "frequency_cm-1": 51, "speed_km_per_s": 6.3, "lifetime_ps": 60, "percent_of_heat": 1.9}, {"branch": 3, "at": "q = (1/19, 1/19, 0)", "equivalent_wavevectors": 4, "frequency_cm-1": 59, "speed_km_per_s": 7.1, "lifetime_ps": 37, "percent_of_heat": 1.9}, {"branch": 1, "at": "q = (1/19, 0, 1/3)", "equivalent_wavevectors": 8, "frequency_cm-1": 37, "speed_km_per_s": 3.7, "lifetime_ps": 45, "percent_of_heat": 1.5}, {"branch": 3, "at": "q = (2/19, 1/19, 0)", "equivalent_wavevectors": 8, "frequency_cm-1": 90, "speed_km_per_s": 6.6, "lifetime_ps": 20, "percent_of_heat": 1.5}], "heat_capacity_weighted_anharmonic_linewidth_percent_of_frequency": 0.72, "cubic_forces_at_classical_thermal_displacements_percent_of_harmonic": 13, "four_phonon_percent_of_heat_carrying_phonons_scattering": 4, "tunnelling_percent_of_conductivity": 1}, "structure": {"cell": {"a": 3.077, "c": 14.282}, "sites": [["Ru", "4e", 0, 0, 0.3942], ["Al", "2a", 0, 0, 0], ["Al", "4e", 0, 0, 0.1939]], "relaxed_in": "r²SCAN", "starting_structure": "a calculated one from the Materials Project"}, "ground_state": {"method": "r²SCAN", "program": "dft", "energy_above_hull_meV_per_atom": 0, "magnetic_order": "none"}, "notes_on_the_results": {"notes": ["The conductivity would be 4% higher without four-phonon scattering, and 2% lower in the relaxation-time approximation.", "Our own correction for the longest sound waves, which phono3py's mesh samples poorly, gives 11% of the conductivity.", "A separate calculation of its harmonic spectrum, by frozen waves, found no imaginary mode at its own wavevectors."]}, "run_times": {"this_property": ["Drawing of randomly displaced supercells: 1 s on 4 vCPUs (AMD EPYC).", "r²SCAN single point, 104 runs: from 6 s (20 atoms, 4×4×4 k-mesh) to 39 s (30 atoms, 64 k-points) on 16 vCPUs (AMD EPYC), summing to 31 min.", "r²SCAN single point, 2 runs (20 atoms, 54 k-points): 38 to 42 s each on 4 vCPUs (AMD EPYC).", "phono3py and FourPhonon, phonon Boltzmann transport with three-phonon scattering and randomly sampled four-phonon processes, after a fit of force constants to given forces (5 atoms, 2,166 three-phonon q-points): 3.5 min on 16 vCPUs (AMD EPYC).", "Together these used 9.2 vCPU-hours."]}}